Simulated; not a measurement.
{"formula": "GaV3O8", "space_group": "Cm", "property": "band gap", "method": {"name": "HSE06, without phonons or spin–orbit coupling", "program": "dft", "known_error": "In our tests on seven magnetic oxides of Ti or V, HSE06's gap was 0.9 to 2.2 eV wider than the measured one."}, "notes": ["The least direct gap is taken within one spin.", "HSE06's band edges were sought on its k-mesh, at points where the ground state's bands lie at or near their edges, and where its own levels pointed to a narrower gap. So a place that symmetry doesn't fix is usually taken from those bands, and is only rough.", "HSE06 can hold up moments and open a false gap in a compound that is really a metal, as many with one d electron or a mixed valence are.", "Coordinates of k are in the reciprocal axes of the conventional cell.", "The remaining notes are on the crystal's structure and ground state.", "r²SCAN+U can choose the wrong magnetic order, or give one to a crystal that really has none.", "A U can give moments to a compound with one d electron that really has none, as it does the metal SrVO₃, and VO₂, whose ions really pair."], "caution": "The crystal's structure or ground state is in some doubt; see the notes after the results.", "values": {"band_gap_eV": 1.8, "gap_type": "indirect", "valence_top_at": "zone-boundary point k = (0, 0, 0.5)", "conduction_bottom_at": "near k = (0.67, 0.33, 0.33)", "least_direct_gap_eV": 1.92, "least_direct_gap_at": "zone-boundary point k = (0.5, 0.5, −0.5)", "sizes_of_the_largest_moments_within_atomic_spheres_μB": {"V": 0.81}}, "structure": {"cell": {"a": 11.843, "b": 3.723, "c": 6.476, "beta": 106.94}, "sites": [["Ga", "2a", 0, 0, 0], ["V", "2a", 0.0915, 0, 0.5697], ["V", "2a", 0.3017, 0, 0.0346], ["V", "2a", 0.3971, 0, 0.6141], ["O", "2a", 0.0618, 0, 0.3034], ["O", "2a", 0.1511, 0, 0.9446], ["O", "2a", 0.2567, 0, 0.6487], ["O", "2a", 0.3378, 0, 0.3016], ["O", "2a", 0.4578, 0, 0.9492], ["O", "2a", 0.563, 0, 0.612], ["O", "2a", 0.8309, 0, 1.0017], ["O", "2a", 0.9412, 0, 0.6532]], "relaxed_in": "r²SCAN+U (U = 1 eV on V)", "starting_structure": "a calculated one from the Alexandria database"}, "ground_state": {"method": "r²SCAN+U", "program": "dft", "energy_above_hull_meV_per_atom": 29, "band_gap_eV": 0.66, "magnetic_order": "ferromagnetic", "kind_of_order_is_decided_in_this_method": false}, "notes_on_the_results": {"notes": ["Both edges belong to the majority spin.", "The remaining notes are on the crystal's structure and ground state.", "Another structure of this formula, one from Alexandria in space group Cm too, with much the same sites, lies 5 meV per atom below the crystal.", "The magnetic order is undecided, since the lowest states are too close to rank with confidence."]}, "run_times": {"this_property": ["HSE06 single point with band energies (12 atoms, 72 k-points, bands at 5 k-points, spin-polarised): 2.5 min on 16 vCPUs (AMD EPYC)."]}}